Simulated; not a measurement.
{"formula": "Y2AgGa2", "space_group": "P4/mbm", "property": "orbital make-up of the electronic states", "method": {"name": "r²SCAN, with Löwdin's projections of the states", "program": "our DFT code", "known_error": "In our tests on 61 crystals, our DFT code and VASP agreed within 0.05 eV on a centre and 1 point on a share nine times in ten, but another choice of orbitals often changes a share by 10 to 60% of itself, and typically moves a centre by 0.1 eV, or by 0.3 for an early metal's d and 0.7 for a metal's p."}, "notes": ["Our DFT code projects the states on free atoms' orbitals, made orthogonal by Löwdin's method, and our own script averages over energy, so counts and shares are approximate.", "A shell's centre is the mean energy of the middle 80% of its filled states, over all its element's atoms, and its marks are the means around their 10% and 90% points. Its count includes its share of the bonds, so a formally empty shell has one too.", "Energies are from the Fermi level, and states are counted down to −12 eV, or −17 for Y 4d, Ga 4s and Ga 4p. A shell may have gaps between its marks, so its centre is a mean and needn't be a level. Weight in a distant band can pull a mark far out, and the centre too.", "Densities of states are of both spins, and are converged to about 5%, except beside narrow peaks and in dips. Those at the Fermi level are averaged over about 0.1 eV, so beside a steep edge they take in its tail.", "The rest of the states lies in shells that aren't named, such as most elements' outer s, or in no orbital, as between the atoms. Most metals' empty p shells aren't projected on, so their neighbours' counts and shares take in part of that weight.", "The d shell of Y is wide enough to take in part of the neighbours' states, so its weight in the filled states and at the Fermi level can be too high."], "structure": {"cell": {"a": 7.051, "c": 4.417}, "sites": [["Y", "4g", 0.1705, 0.6705, 0], ["Ag", "2b", 0, 0, 0.5], ["Ga", "4h", 0.3688, 0.8688, 0.5]], "relaxed_in": "r²SCAN", "starting_structure": "a calculated one from the Alexandria database"}, "values": {"filled_shells": {"Y 4d": {"electrons_per_atom": 2.1, "centre_eV": -1.74, "lower_mark_eV": -6.0, "upper_mark_eV": -0.2}, "Ag 4d": {"electrons_per_atom": 9.7, "centre_eV": -4.92, "lower_mark_eV": -5.5, "upper_mark_eV": -4.3}, "Ga 4s": {"electrons_per_atom": 1.2, "centre_eV": -6.38, "lower_mark_eV": -8.1, "upper_mark_eV": -2.7}, "Ga 4p": {"electrons_per_atom": 2.4, "centre_eV": -2.07, "lower_mark_eV": -5.6, "upper_mark_eV": -0.5}}, "states_at_the_fermi_level_per_eV_per_atom": 0.66, "mean_states_per_eV_per_atom_in_ranges_from_the_fermi_level": {"−1.5 to 0 eV": 0.72, "−0.3 to 0 eV": 0.7, "0 to 0.3 eV": 0.51, "0 to 1.5 eV": 0.45}, "shares_at_the_fermi_level_percent": {"Y 4d": 60, "Ga 4p": 24, "Ag 4d": 3, "Ga 4s": 2, "the rest": 11}, "states_at_the_fermi_level_per_eV_per_atom_of_its_element": {"Y 4d": 1.0, "Ag 4d": 0.093, "Ga 4s": 0.029, "Ga 4p": 0.4}}, "ground_state": {"method": "r²SCAN", "program": "our DFT code", "energy_above_hull_meV_per_atom": 44, "magnetic_order": "none"}, "notes_on_the_results": {"notes": ["Within 1.5 eV of the Fermi level the density of states, per eV and atom and averaged over about 0.1 eV, is highest (0.94) at −0.85 eV. It stays above half of that from −1.58 to +0.18 eV, which reaches beyond those 1.5 eV. Within 1.5 eV of the Fermi level it is lowest (0.26) at +1.05 eV.", "The remaining notes are on the crystal's structure and ground state.", "Another structure of this formula, one from Alexandria in space group C2/m, lies 20 meV per atom below the crystal."]}, "run_times": {"this_property": ["Our DFT code, r²SCAN single point with density of states (10 atoms, 200 k-points, 1,500-point k-mesh for the density of states): 13 s on 16 vCPUs (AMD EPYC)."]}}